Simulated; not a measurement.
{"property": "adsorption energy", "adsorbate": "HNMe2", "adsorbate_name": "dimethylamine", "adsorbate_formula": "C2H7N", "surface": "bare tetragonal SrTiO₃(001), SrO-ended", "series": ["Adsorption of HNMe2 on bare TiO₂ and SrTiO₃, changing the form and face"], "definition": "The energy of the slab with one adsorbate, less those of the relaxed clean slab and the free adsorbate, so that a negative one means binding. It has no zero-point, thermal or spin–orbit term.", "method": "Plane-wave PAW DFT, with a dipole correction and Gaussian smearing of 0.01 eV, extrapolated to none. r²SCAN+rVV10 relaxed the slabs at a cutoff of 570 eV with a shifted 2×2 mesh. rev-vdW-DF2, RPBE-D3, HSE06-D3 and ωB97M-V are self-consistent single points on those structures, at 510 eV (570 for ωB97M-V). D3 is the dftd3 library's, with zero damping for RPBE and Becke–Johnson damping for HSE06. The free adsorbate is in a box, at Γ, relaxed from a conformer that the learned potential OrbMol chose. The DFT code's cutoffs are the middle of a smooth edge, and its single points have its search for lower electronic states. The slab's runs have no spin, and that with the adsorbate was tested for a magnetic state.", "slab": "The slab was cut from the bulk crystal, with 5 planes, of which the lowest 2 are held. Its back is bare and relaxed. Its cell has 24 Sr, 56 O and 16 Ti, and one adsorbate on one side, which is 0.83 per nm².", "search": "The learned potential PET-MAD with D3 proposed poses from 80 starts and 48 further moves. DFT took a few steps in 10 trials, and went on to relax 4. The search was for the whole molecule, and didn't look for its reactions, whose products may lie much lower. Starts were put in contact, so a barrier may lie between the gas and a structure here.", "known_errors": "Against 25 measured energies of small molecules on bare MgO, TiO₂ and ZnO, r²SCAN+rVV10 passed our check. It missed them by 0.12 eV on average (20% of their mean), always binding too strongly, and changes between like cases by 0.08 eV (23%). The other methods' errors in the energies were 9% in rev-vdW-DF2, 17% in RPBE-D3, 24% in HSE06-D3 and 19% in ωB97M-V. In 76 adsorptions of molecules on silicon and, less often, its oxide and nitride, mostly weak ones, the mean differences from our values corrected to CCSD(T) were 8% (0.05 eV) for r²SCAN+rVV10, 10% for rev-vdW-DF2, 12% for ωB97M-V, 15% for RPBE-D3 and 17% for HSE06-D3. In 70 random cases, two searches that were at least as thorough as this one differed by over 0.05 eV in five (by up to 1.2 eV, or about 50%), and in a sixth only one of them found a minimum with the molecule whole. So a lower structure is missed in a few per cent or more. In 25 cases, 1.3 to 2 times the area moved the energy by 0.02 eV on average (1%), and 0.19 at most. In 27 cases on nine crystalline faces, a slab half as thick again moved it by 0.01 eV on average (1%) and 0.08 at most, but on rutile TiO₂(110) the thickness moved it by up to 0.3 eV (12%).", "notes": ["This slab is the plain cut of the crystal's low-temperature form, and leaves out any reconstruction of the real face."], "adsorption_energy_eV": {"r²SCAN+rVV10": -0.86, "rev-vdW-DF2": -0.79, "RPBE-D3": -0.85, "HSE06-D3": -1.0, "ωB97M-V": -0.85}, "agreement": "The 5 functionals agree on the sign. They span 0.21 eV, or 24% of r²SCAN+rVV10's value.", "log10_of_the_desorption_rate_per_s": {"about": "Only an estimate, which takes the binding energy for the barrier. Its prefactor of 1e16 per second is assumed, and could be off by two or three powers of ten. Each 0.1 eV of error in the energy is about another, and r²SCAN+rVV10 mostly binds too strongly, so the true rate is probably higher, and may lie outside the range. A reaction may come first.", "150 °C": {"r²SCAN+rVV10": 6, "range_over_the_functionals": [4, 7]}, "300 °C": {"r²SCAN+rVV10": 8, "range_over_the_functionals": [7, 9]}}, "in_r²SCAN+rVV10": {"geometry": {"about": "A bond here is a distance within 0.4 Å of the sum of two covalent radii, or 0.3 Å with H.", "binding": "Its N is bonded to 1 Sr of the surface. It donates 1 hydrogen bond.", "bonds_to_the_surface": {"adsorbate N (which had bonds to 2 C and 1 H) to surface Sr (which had bonds to 8 O)": {"ang": [2.72], "bond_index_ICOBI": [0.1]}}, "hydrogen_bonds_ang": [{"adsorbate N–H···O": 1.78}], "height_of_its_lowest_N_over_the_outermost_O_and_Sr_ang": 2.35, "its_most_changed_bonds_free_and_adsorbed_ang": {"N–H": [[1.012, 1.044]]}, "angles_free_and_adsorbed_deg": {"at its bonded N": [[109.4, 109.4, 112.1], [109.0, 109.1, 112.8]]}, "largest_move_in_the_slab_but_for_H_ang": {"O": 0.11}, "shortest_distance_to_its_periodic_images_ang": 6.84}, "parts_of_the_energy_eV": {"straining_the_slab": 0.05, "straining_the_adsorbate": 0.03, "joining_the_two_in_those_shapes": -0.94}, "rVV10's_term_within_the_whole_eV": -0.22, "bader_charges_e": {"net_on_the_adsorbate's_atoms": -0.05, "at_its_closest_bonds_before_and_after": {"adsorbate N (which had bonds to 2 C and 1 H)": [-1.03, -1.14], "surface Sr (which had bonds to 8 O)": [1.61, 1.61]}}, "dipole_of_the_free_adsorbate_debye": 0.97, "shift_of_the_vacuum_level_on_adsorption_eV": 0.01, "other_relaxed_structures": [{"binding": "Its C is near enough to the surface's Sr for a long or partial bond. It donates 1 hydrogen bond.", "closest_bonds": ["adsorbate C (which had bonds to 3 H and 1 N) to surface Sr (which had bonds to 8 O), 3.24 Å"], "energy_from_the_same_zero_eV": -0.63}], "structure": {"about": "In Å, from the slab's nearest atom, with z along the outward normal.", "cell_ang": [[11.005, 0.0, 0.0], [0.0, 11.005, 0.0], [0.0, 0.0, 29.0]], "adsorbate": ["C 1.60 1.23 3.02", "N 1.68 0.01 2.23", "C 1.59 -1.20 3.04", "H 1.74 2.09 2.37", "H 0.65 1.33 3.57", "H 2.41 1.25 3.76", "H 0.91 0.01 1.53", "H 1.72 -2.07 2.39", "H 0.64 -1.28 3.59", "H 2.40 -1.22 3.77"], "nearest_atoms_of_the_slab": ["O 0.00 0.00 0.00", "Sr 2.94 0.01 -0.18", "O 2.89 2.79 -0.02", "O 2.88 -2.78 -0.03", "Sr 0.09 2.77 -0.23", "Sr 0.09 -2.76 -0.23", "Ti 0.12 0.00 -1.95", "O 1.54 1.32 -1.93", "O 1.44 -1.42 -1.94", "Sr -2.63 0.00 -0.22"]}}, "orbital_levels_from_the_vacuum_eV": {"about": "A thin slab's edges differ from a thick crystal's, and may be those of either face. An empty level within 1.2 eV of the vacuum is left out.", "r²SCAN+rVV10": {"clean_slab_over_the_whole_zone": {"highest_filled": -4.12, "lowest_empty": -1.72}, "free_adsorbate": {"highest_filled": -5.28}, "clean_slab_on_the_mesh": {"highest_filled": -4.13, "lowest_empty": -1.39}, "with_the_adsorbate_on_the_mesh": {"highest_filled": -4.14, "lowest_empty": -1.4, "shares_of_those_on_the_adsorbate": [0.0, 0.0]}}, "HSE06": {"clean_slab_over_the_whole_zone": {"highest_filled": -4.76, "lowest_empty": -1.23}, "free_adsorbate": {"highest_filled": -6.07}, "with_the_adsorbate_on_the_mesh": {"highest_filled": -4.77, "shares_of_those_on_the_adsorbate": [0.0]}}}, "runs_below": "They are those on the slab with its adsorbate, and any that ran out of memory. The references' had like inputs, and are left out with their warnings. The first steps were stopped after six on purpose, which the DFT code can call a failure.", "run_times": ["search for poses with the learned potential PET-MAD-S 1.6.0 and D3 (106 atoms): 1,572 s on 16 vCPUs (AMD EPYC).", "r²SCAN+rVV10 first steps from several poses in the DFT code, 3 runs (106 atoms): 448 to 1,052 s each on 8 vCPUs (AMD EPYC).", "r²SCAN+rVV10 relaxation, 4 runs (106 atoms): 200 to 623 s each on 8 vCPUs (AMD EPYC, Intel Xeon).", "r²SCAN+rVV10 single point, 2 runs (106 atoms): 376 to 415 s each on 16 vCPUs (AMD EPYC).", "rev-vdW-DF2 and RPBE single points (106 atoms): 89 s on 8 vCPUs (AMD EPYC).", "run in the DFT code that needed more memory, 2 runs: 1,142 to 2,923 s each on 8 vCPUs (Intel Xeon).", "HSE06 single point (106 atoms): 1,188 s on 16 vCPUs (AMD EPYC).", "ωB97M-V single point (106 atoms): 5,271 s on 16 vCPUs (Intel Xeon)."]}